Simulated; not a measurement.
{"formula": "CuSO4", "space_group": "Pnma", "property": "shifts of the vibrations at Γ with pressure", "method": {"name": "harmonic modes at Γ, from force constants by displacements in r²SCAN, in cells with 2% less and more volume, with the shape and atoms relaxed, in the same magnetic order", "program": "The DFT code, with our own scripts for the modes and their slopes", "known_error": "We haven't tested a magnet's slopes against measurement, but in 14 insulators without moments, half of 62 measured slopes, all under 10 cm⁻¹ per GPa, were met within 0.4."}, "notes": ["A Grüneisen parameter is −d ln ν/d ln V, and a slope is that times the frequency over the bulk modulus, both at zero pressure and 0 K.", "In our tests, two codes' Grüneisen parameters differed by up to 0.15 for lines above 170 cm⁻¹, and mostly by up to 0.4 for those from 90 to 150, and none under 90 was compared. For a line near 90 cm⁻¹ that pressure softens fast, they were −5.9 and −4.4.", "Polar modes are taken at their transverse frequencies.", "The remaining notes are on the crystal's structure and ground state.", "r²SCAN can choose the wrong magnetic order, or give one to a crystal that really has none."], "caution": "Some of these results are doubtful; see the notes after them.", "structure": {"cell": {"a": 8.386, "b": 6.665, "c": 4.877}, "sites": [["Cu", "4a", 0, 0, 0], ["S", "4c", 0.1837, 0.25, 0.4471], ["O", "4c", 0.1305, 0.25, 0.7305], ["O", "4c", 0.3661, 0.25, 0.4333], ["O", "8d", 0.1334, 0.0652, 0.3059]], "relaxed_in": "r²SCAN", "starting_structure": "a measured one from the Crystallography Open Database"}, "values": {"highest_mode_slope_cm-1_per_GPa": -1.1, "highest_mode_gruneisen_parameter": -0.06, "least_gruneisen_parameter_of_modes_from_50_cm-1": -0.1, "modes": [{"frequency_cm-1": 74, "symmetry": "Au", "allowed_in": "neither Raman nor infrared", "gruneisen_parameter": 5.2, "slope_cm-1_per_GPa": 5.9, "kinetic_energy_and_motion": "Cu 95%"}, {"frequency_cm-1": 79, "symmetry": "B3u", "allowed_in": "infrared", "gruneisen_parameter": 0.0, "slope_cm-1_per_GPa": 0.0, "kinetic_energy_and_motion": "O 44%, Cu 43%"}, {"frequency_cm-1": 80, "symmetry": "B2u", "allowed_in": "infrared", "gruneisen_parameter": 5.7, "slope_cm-1_per_GPa": 7.0, "kinetic_energy_and_motion": "Cu 91%"}, {"frequency_cm-1": 112, "symmetry": "B3g", "allowed_in": "Raman", "gruneisen_parameter": 0.0, "slope_cm-1_per_GPa": 0.0, "kinetic_energy_and_motion": "O 68%, S 32%; shifts SO₄ groups"}, {"frequency_cm-1": 112, "symmetry": "Ag", "allowed_in": "Raman", "gruneisen_parameter": 5.6, "slope_cm-1_per_GPa": 9.6, "kinetic_energy_and_motion": "O 77%, S 23%; shifts SO₄ groups"}, {"frequency_cm-1": 124, "symmetry": "B1u", "allowed_in": "infrared", "gruneisen_parameter": 0.2, "slope_cm-1_per_GPa": 0.3, "kinetic_energy_and_motion": "O 85%; turns SO₄ groups"}, {"frequency_cm-1": 127, "symmetry": "Au", "allowed_in": "neither Raman nor infrared", "gruneisen_parameter": -0.1, "slope_cm-1_per_GPa": -0.1, "kinetic_energy_and_motion": "Cu 75%, O 23%"}, {"frequency_cm-1": 131, "symmetry": "B2g", "allowed_in": "Raman", "gruneisen_parameter": 3.4, "slope_cm-1_per_GPa": 6.8, "kinetic_energy_and_motion": "O 96%; turns SO₄ groups"}, {"frequency_cm-1": 140, "symmetry": "B3u", "allowed_in": "infrared", "gruneisen_parameter": 2.0, "slope_cm-1_per_GPa": 4.2, "kinetic_energy_and_motion": "Cu 58%, O 36%"}, {"frequency_cm-1": 145, "symmetry": "Au", "allowed_in": "neither Raman nor infrared", "gruneisen_parameter": 0.9, "slope_cm-1_per_GPa": 2.1, "kinetic_energy_and_motion": "O 55%, Cu 42%"}, {"frequency_cm-1": 156, "symmetry": "B1u", "allowed_in": "infrared", "gruneisen_parameter": 1.8, "slope_cm-1_per_GPa": 4.2, "kinetic_energy_and_motion": "Cu 79%, O 18%"}, {"frequency_cm-1": 161, "symmetry": "B2u", "allowed_in": "infrared", "gruneisen_parameter": 0.9, "slope_cm-1_per_GPa": 2.3, "kinetic_energy_and_motion": "O 53%, Cu 47%"}, {"frequency_cm-1": 164, "symmetry": "B1g", "allowed_in": "Raman", "gruneisen_parameter": 3.2, "slope_cm-1_per_GPa": 8.1, "kinetic_energy_and_motion": "O 89%; turns SO₄ groups"}, {"frequency_cm-1": 181, "symmetry": "B2g", "allowed_in": "Raman", "gruneisen_parameter": 1.38, "slope_cm-1_per_GPa": 3.8, "kinetic_energy_and_motion": "O 73%, S 27%; shifts SO₄ groups"}, {"frequency_cm-1": 184, "symmetry": "B1u", "allowed_in": "infrared", "gruneisen_parameter": 0.96, "slope_cm-1_per_GPa": 2.7, "kinetic_energy_and_motion": "Cu 43%, O 38%, S 19%"}, {"frequency_cm-1": 188, "symmetry": "Ag", "allowed_in": "Raman", "gruneisen_parameter": 1.38, "slope_cm-1_per_GPa": 4.0, "kinetic_energy_and_motion": "O 87%"}, {"frequency_cm-1": 190, "symmetry": "Au", "allowed_in": "neither Raman nor infrared", "gruneisen_parameter": 1.5, "slope_cm-1_per_GPa": 4.3, "kinetic_energy_and_motion": "O 65%, S 28%; shifts SO₄ groups"}, {"frequency_cm-1": 191, "symmetry": "B2u", "allowed_in": "infrared", "gruneisen_parameter": 0.45, "slope_cm-1_per_GPa": 1.3, "kinetic_energy_and_motion": "O 56%, Cu 42%"}, {"frequency_cm-1": 195, "symmetry": "B3g", "allowed_in": "Raman", "gruneisen_parameter": 3.61, "slope_cm-1_per_GPa": 10.7, "kinetic_energy_and_motion": "O 99%; turns SO₄ groups"}, {"frequency_cm-1": 200, "symmetry": "B1g", "allowed_in": "Raman", "gruneisen_parameter": 1.58, "slope_cm-1_per_GPa": 4.8, "kinetic_energy_and_motion": "O 79%, S 21%; shifts SO₄ groups"}, {"frequency_cm-1": 223, "symmetry": "B3u", "allowed_in": "infrared", "gruneisen_parameter": 0.7, "slope_cm-1_per_GPa": 2.4, "kinetic_energy_and_motion": "O 69%, Cu 24%"}, {"frequency_cm-1": 224, "symmetry": "Ag", "allowed_in": "Raman", "gruneisen_parameter": 0.19, "slope_cm-1_per_GPa": 0.7, "kinetic_energy_and_motion": "O 78%, S 22%; shifts SO₄ groups"}, {"frequency_cm-1": 230, "symmetry": "B2u", "allowed_in": "infrared", "gruneisen_parameter": 1.52, "slope_cm-1_per_GPa": 5.3, "kinetic_energy_and_motion": "Cu 47%, O 44%"}, {"frequency_cm-1": 231, "symmetry": "Au", "allowed_in": "neither Raman nor infrared", "gruneisen_parameter": 1.26, "slope_cm-1_per_GPa": 4.4, "kinetic_energy_and_motion": "O 56%, Cu 42%"}, {"frequency_cm-1": 237, "symmetry": "B1u", "allowed_in": "infrared", "gruneisen_parameter": 1.38, "slope_cm-1_per_GPa": 5.0, "kinetic_energy_and_motion": "Cu 63%, O 31%"}, {"frequency_cm-1": 257, "symmetry": "B3u", "allowed_in": "infrared", "gruneisen_parameter": 1.25, "slope_cm-1_per_GPa": 4.9, "kinetic_energy_and_motion": "Cu 79%, O 20%"}, {"frequency_cm-1": 262, "symmetry": "B2g", "allowed_in": "Raman", "gruneisen_parameter": 0.78, "slope_cm-1_per_GPa": 3.1, "kinetic_energy_and_motion": "O 69%, S 31%; shifts SO₄ groups"}, {"frequency_cm-1": 280, "symmetry": "B3g", "allowed_in": "Raman", "gruneisen_parameter": 0.42, "slope_cm-1_per_GPa": 1.8, "kinetic_energy_and_motion": "O 100%; turns SO₄ groups"}, {"frequency_cm-1": 323, "symmetry": "B3u", "allowed_in": "infrared", "gruneisen_parameter": 0.24, "slope_cm-1_per_GPa": 1.2, "kinetic_energy_and_motion": "O 50%, Cu 40%"}, {"frequency_cm-1": 337, "symmetry": "B1u", "allowed_in": "infrared", "gruneisen_parameter": 0.49, "slope_cm-1_per_GPa": 2.5, "kinetic_energy_and_motion": "Cu 50%, O 41%"}, {"frequency_cm-1": 340, "symmetry": "B1g", "allowed_in": "Raman", "gruneisen_parameter": 0.3, "slope_cm-1_per_GPa": 1.5, "kinetic_energy_and_motion": "O 96%; turns SO₄ groups"}, {"frequency_cm-1": 353, "symmetry": "Au", "allowed_in": "neither Raman nor infrared", "gruneisen_parameter": 0.21, "slope_cm-1_per_GPa": 1.1, "kinetic_energy_and_motion": "O 70%, Cu 30%"}, {"frequency_cm-1": 384, "symmetry": "B2u", "allowed_in": "infrared", "gruneisen_parameter": 0.28, "slope_cm-1_per_GPa": 1.6, "kinetic_energy_and_motion": "O 75%, Cu 25%"}, {"frequency_cm-1": 449, "symmetry": "Ag", "allowed_in": "Raman", "gruneisen_parameter": 0.14, "slope_cm-1_per_GPa": 0.9, "kinetic_energy_and_motion": "O 97%; bends SO₄ groups"}, {"frequency_cm-1": 464, "symmetry": "B1g", "allowed_in": "Raman", "gruneisen_parameter": 0.65, "slope_cm-1_per_GPa": 4.6, "kinetic_energy_and_motion": "O 97%; bends SO₄ groups"}, {"frequency_cm-1": 478, "symmetry": "B3g", "allowed_in": "Raman", "gruneisen_parameter": 0.67, "slope_cm-1_per_GPa": 4.9, "kinetic_energy_and_motion": "O 99%; bends SO₄ groups"}, {"frequency_cm-1": 480, "symmetry": "B2g", "allowed_in": "Raman", "gruneisen_parameter": 0.23, "slope_cm-1_per_GPa": 1.6, "kinetic_energy_and_motion": "O 97%; bends SO₄ groups"}, {"frequency_cm-1": 484, "symmetry": "B2u", "allowed_in": "infrared", "gruneisen_parameter": 0.9, "slope_cm-1_per_GPa": 6.6, "kinetic_energy_and_motion": "O 92%; bends SO₄ groups"}, {"frequency_cm-1": 489, "symmetry": "Au", "allowed_in": "neither Raman nor infrared", "gruneisen_parameter": 0.84, "slope_cm-1_per_GPa": 6.2, "kinetic_energy_and_motion": "O 90%; bends SO₄ groups"}, {"frequency_cm-1": 490, "symmetry": "B1u", "allowed_in": "infrared", "gruneisen_parameter": 0.31, "slope_cm-1_per_GPa": 2.3, "kinetic_energy_and_motion": "O 85%; bends SO₄ groups"}, {"frequency_cm-1": 491, "symmetry": "B3u", "allowed_in": "infrared", "gruneisen_parameter": 0.31, "slope_cm-1_per_GPa": 2.3, "kinetic_energy_and_motion": "O 83%; bends SO₄ groups"}, {"frequency_cm-1": 553, "symmetry": "Ag", "allowed_in": "Raman", "gruneisen_parameter": 0.36, "slope_cm-1_per_GPa": 3.0, "kinetic_energy_and_motion": "O 74%, S 26%; bends SO₄ groups"}, {"frequency_cm-1": 560, "symmetry": "B3u", "allowed_in": "infrared", "gruneisen_parameter": 0.42, "slope_cm-1_per_GPa": 3.6, "kinetic_energy_and_motion": "O 72%, S 26%; bends SO₄ groups"}, {"frequency_cm-1": 561, "symmetry": "B1u", "allowed_in": "infrared", "gruneisen_parameter": 0.35, "slope_cm-1_per_GPa": 3.0, "kinetic_energy_and_motion": "O 71%, S 28%; bends SO₄ groups"}, {"frequency_cm-1": 566, "symmetry": "B2g", "allowed_in": "Raman", "gruneisen_parameter": 0.39, "slope_cm-1_per_GPa": 3.3, "kinetic_energy_and_motion": "O 76%, S 24%; bends SO₄ groups"}, {"frequency_cm-1": 582, "symmetry": "B2g", "allowed_in": "Raman", "gruneisen_parameter": 0.02, "slope_cm-1_per_GPa": 0.2, "kinetic_energy_and_motion": "O 79%, S 21%; bends SO₄ groups"}, {"frequency_cm-1": 591, "symmetry": "Ag", "allowed_in": "Raman", "gruneisen_parameter": 0.04, "slope_cm-1_per_GPa": 0.4, "kinetic_energy_and_motion": "O 73%, S 27%; bends SO₄ groups"}, {"frequency_cm-1": 594, "symmetry": "B3u", "allowed_in": "infrared", "gruneisen_parameter": 0.01, "slope_cm-1_per_GPa": 0.1, "kinetic_energy_and_motion": "O 74%, S 26%; bends SO₄ groups"}, {"frequency_cm-1": 597, "symmetry": "B1u", "allowed_in": "infrared", "gruneisen_parameter": 0.08, "slope_cm-1_per_GPa": 0.7, "kinetic_energy_and_motion": "O 77%, S 21%; bends SO₄ groups"}, {"frequency_cm-1": 668, "symmetry": "B3g", "allowed_in": "Raman", "gruneisen_parameter": 0.18, "slope_cm-1_per_GPa": 1.8, "kinetic_energy_and_motion": "O 73%, S 27%; bends SO₄ groups"}, {"frequency_cm-1": 672, "symmetry": "B1g", "allowed_in": "Raman", "gruneisen_parameter": 0.23, "slope_cm-1_per_GPa": 2.3, "kinetic_energy_and_motion": "O 80%, S 20%; bends SO₄ groups"}, {"frequency_cm-1": 678, "symmetry": "B2u", "allowed_in": "infrared", "gruneisen_parameter": 0.2, "slope_cm-1_per_GPa": 2.0, "kinetic_energy_and_motion": "O 70%, S 27%; bends SO₄ groups"}, {"frequency_cm-1": 697, "symmetry": "Au", "allowed_in": "neither Raman nor infrared", "gruneisen_parameter": 0.26, "slope_cm-1_per_GPa": 2.7, "kinetic_energy_and_motion": "O 74%, S 21%; bends SO₄ groups"}, {"frequency_cm-1": 880, "symmetry": "Ag", "allowed_in": "Raman", "gruneisen_parameter": 0.44, "slope_cm-1_per_GPa": 5.9, "kinetic_energy_and_motion": "O 65%, S 35%; stretches S–O antisymmetrically"}, {"frequency_cm-1": 897, "symmetry": "B3u", "allowed_in": "infrared", "gruneisen_parameter": 0.54, "slope_cm-1_per_GPa": 7.4, "kinetic_energy_and_motion": "O 69%, S 30%; stretches S–O antisymmetrically"}, {"frequency_cm-1": 909, "symmetry": "B1u", "allowed_in": "infrared", "gruneisen_parameter": 0.49, "slope_cm-1_per_GPa": 6.8, "kinetic_energy_and_motion": "O 71%, S 28%; stretches S–O"}, {"frequency_cm-1": 945, "symmetry": "B2g", "allowed_in": "Raman", "gruneisen_parameter": 0.38, "slope_cm-1_per_GPa": 5.5, "kinetic_energy_and_motion": "O 86%; stretches S–O"}, {"frequency_cm-1": 1035, "symmetry": "Ag", "allowed_in": "Raman", "gruneisen_parameter": 0.26, "slope_cm-1_per_GPa": 4.0, "kinetic_energy_and_motion": "O 92%; stretches S–O"}, {"frequency_cm-1": 1046, "symmetry": "B1u", "allowed_in": "infrared", "gruneisen_parameter": 0.3, "slope_cm-1_per_GPa": 4.8, "kinetic_energy_and_motion": "O 86%; stretches S–O"}, {"frequency_cm-1": 1047, "symmetry": "B3u", "allowed_in": "infrared", "gruneisen_parameter": 0.27, "slope_cm-1_per_GPa": 4.3, "kinetic_energy_and_motion": "O 88%; stretches S–O"}, {"frequency_cm-1": 1106, "symmetry": "B2u", "allowed_in": "infrared", "gruneisen_parameter": 0.41, "slope_cm-1_per_GPa": 7.0, "kinetic_energy_and_motion": "O 63%, S 37%; stretches S–O antisymmetrically"}, {"frequency_cm-1": 1117, "symmetry": "B2g", "allowed_in": "Raman", "gruneisen_parameter": 0.39, "slope_cm-1_per_GPa": 6.6, "kinetic_energy_and_motion": "O 68%, S 32%; stretches S–O antisymmetrically"}, {"frequency_cm-1": 1124, "symmetry": "Au", "allowed_in": "neither Raman nor infrared", "gruneisen_parameter": 0.4, "slope_cm-1_per_GPa": 6.9, "kinetic_energy_and_motion": "O 59%, S 41%; stretches S–O antisymmetrically"}, {"frequency_cm-1": 1143, "symmetry": "B3g", "allowed_in": "Raman", "gruneisen_parameter": 0.41, "slope_cm-1_per_GPa": 7.2, "kinetic_energy_and_motion": "O 61%, S 39%; stretches S–O antisymmetrically"}, {"frequency_cm-1": 1164, "symmetry": "B1g", "allowed_in": "Raman", "gruneisen_parameter": 0.38, "slope_cm-1_per_GPa": 6.7, "kinetic_energy_and_motion": "O 58%, S 42%; stretches S–O antisymmetrically"}, {"frequency_cm-1": 1165, "symmetry": "Ag", "allowed_in": "Raman", "gruneisen_parameter": -0.07, "slope_cm-1_per_GPa": -1.2, "kinetic_energy_and_motion": "O 57%, S 43%; stretches S–O antisymmetrically"}, {"frequency_cm-1": 1180, "symmetry": "B1u", "allowed_in": "infrared", "gruneisen_parameter": -0.08, "slope_cm-1_per_GPa": -1.4, "kinetic_energy_and_motion": "O 57%, S 43%; stretches S–O antisymmetrically"}, {"frequency_cm-1": 1184, "symmetry": "B2g", "allowed_in": "Raman", "gruneisen_parameter": -0.04, "slope_cm-1_per_GPa": -0.7, "kinetic_energy_and_motion": "O 57%, S 43%; stretches S–O antisymmetrically"}, {"frequency_cm-1": 1194, "symmetry": "B3u", "allowed_in": "infrared", "gruneisen_parameter": -0.06, "slope_cm-1_per_GPa": -1.1, "kinetic_energy_and_motion": "O 55%, S 44%; stretches S–O antisymmetrically"}], "bulk_modulus_GPa": 66, "percent_change_of_axes_for_1_percent_of_volume": {"a": 0.05, "b": 0.43, "c": 0.52}}, "ground_state": {"method": "r²SCAN", "program": "dft", "energy_above_hull_meV_per_atom": 0, "magnetic_order": "antiferromagnetic"}, "notes_on_the_results": {"notes": ["Those differ slightly, which adds to the error of any difference between the runs, and can by itself fail a check.", "A separate calculation of its harmonic spectrum, by frozen waves, found no imaginary mode at its own wavevectors.", "The remaining notes are on the crystal's structure and ground state.", "Without a U, the gap in r²SCAN of a compound with moments on an open d shell can be several times too narrow."]}, "run_times": {"this_property": ["r²SCAN relaxation in a fixed cell, 6 runs (24 atoms, 144 k-points, spin-polarised): from 22 s (1 step) to 71 s (6 steps) on 16 vCPUs (AMD EPYC), summing to 4.5 min.", "r²SCAN finite-difference Γ-point phonons with their ground state (24 atoms, 90 k-points, spin-polarised): 26 min on 16 vCPUs (AMD EPYC).", "r²SCAN finite-difference Γ-point phonons with their ground state, 2 runs (24 atoms, 90 k-points, spin-polarised): 9.5 to 11 min each on 16 vCPUs (AMD EPYC).", "Together these used 13 vCPU-hours."]}}